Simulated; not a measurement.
{"formula": "MnGaIrO6", "space_group": "C2/c", "property": "relaxed structure and formation energy", "method": {"name": "r²SCAN+U (U = 1.7 eV on Mn)", "program": "dft", "known_error": "On oxides and halides with a U in our tests, it missed measured formation enthalpies by 0.03 eV per atom and volumes by 1% on average. Its competing phases and elements may have used any of our builds. Put on one zero, their energies agreed within 0.13 meV per atom in nine of ten, but about one magnetic run in fifty ended in another state."}, "notes": ["A learned potential took the relaxation's first steps, and DFT finished it. No distortion of lower symmetry was looked for, except any that an order of spins or orbitals brings, so the crystal may be unstable against one.", "The values with spin–orbit coupling rest on a further run, with no atom moved and the spins started along c. All the others leave it out.", "The hull is built from a list of measured and predicted phases of these elements, in the same method. Most of those were relaxed by a learned potential and then loosely by DFT, which in a few left the potential's cell as it was.", "The energies of the metals with a U, and of O₂, F₂ and Cl₂, each have a shift that is fitted to measured formation enthalpies.", "A label such as O1 counts that element's sites, in the structure's order.", "The formation energy is relative to Mn's fitted energy, α-Ga, fcc Ir and O₂'s fitted energy.", "Our list of phases has no other structure of this formula, so none was compared.", "Its gap is called direct or indirect in the zone of the magnetic cell, which is twice as large as the crystal's primitive cell and folds its bands.", "Its band edges weren't searched for again with spin–orbit coupling, so its gap with that may be too wide. Its two gaps alone don't show whether spin–orbit coupling has inverted the bands.", "The magnetic orders were compared without spin–orbit coupling, which is strong on Ir, and can change which is lowest.", "r²SCAN+U can choose the wrong magnetic order, or give one to a crystal that really has none.", "With a U, an order of the d orbitals can distort a crystal far more than it really does."], "caution": "Some of these results are doubtful; see the notes after them.", "values": {"formation_energy_eV_per_atom": -1.442, "energy_above_hull_meV_per_atom": 135, "band_gap_eV": 0.16, "gap_is_direct": false, "least_direct_gap_eV": 0.2, "density_g_per_cm3": 7.39, "volume_Å3_per_atom": 10.3, "magnetic_order": "antiferromagnetic", "kind_of_order_is_decided_in_this_method": true, "net_moment_μB_per_formula_unit": 0.0, "formation_energy_with_spin_orbit_eV_per_atom": -1.452, "band_gap_with_spin_orbit_eV": 0.09, "dimensions_of_bonding": 3, "is_polar": false, "nearest_neighbours_Å": {"Ir–O": 1.89, "Ga–O": 1.95, "Mn–O": 1.95}, "neighbours": {"Mn": "6 O (2 at 1.95, 2 at 1.97 and 2 at 2.20 Å) [MnO₆ octahedron, uneven bonds, angles 86 to 94°]", "Ga": "6 O (2 at 1.95, 2 at 1.96 and 2 at 1.98 Å) [GaO₆ octahedron, angles 83 to 97°]", "Ir": "6 O (2 at 1.89 and 4 at 1.96 Å) [IrO₆ octahedron, angles 84 to 95°]", "O1": "1 Ir at 1.89 Å, 1 Ga at 1.98 Å and 1 Mn at 2.20 Å", "O2": "1 Ir at 1.96 Å, 1 Ga at 1.96 Å and 1 Mn at 1.97 Å", "O3": "1 Mn at 1.95 Å, 1 Ga at 1.95 Å and 1 Ir at 1.96 Å"}, "shortest_distances_of_other_pairs_Å": {"Ga–Ir": 2.85, "Mn–Ga": 3.51, "Mn–Ir": 3.52}, "lowest_mixture_of_other_formulas": [{"formula": "GaIrO4", "space_group": "P2_1/c", "share_of_atoms": 0.667, "formation_energy_eV_per_atom": -1.449, "structure_is_from": "OQMD"}, {"formula": "MnO2", "space_group": "P4_2/mnm", "share_of_atoms": 0.333, "formation_energy_eV_per_atom": -1.836, "structure_is_from": "the Materials Project"}], "energy_above_that_mixture_meV_per_atom": 135}, "structure": {"cell": {"a": 5.106, "b": 8.469, "c": 8.593, "beta": 93.52}, "sites": [["Mn", "4a", 0, 0, 0], ["Ga", "4e", 0, 0.3276, 0.25], ["Ir", "4e", 0, 0.6636, 0.25], ["O", "8f", 0.1385, 0.497, 0.6272], ["O", "8f", 0.1604, 0.1696, 0.6306], ["O", "8f", 0.1647, 0.1673, 0.1265]], "relaxed_in": "r²SCAN+U (U = 1.7 eV on Mn)", "before_relaxation": {"source": "a calculated one from the Alexandria database", "space_group": "P-31c", "cell": {"a": 5.085, "c": 8.794}, "sites": [["Mn", "2b", 0, 0, 0], ["Ga", "2c", "1/3", "2/3", 0.25], ["Ir", "2d", "2/3", "1/3", 0.25], ["O", "12i", 0.0072, 0.3526, 0.6295]]}}, "notes_on_the_results": {"notes": ["The crystal's relaxation began in space group P-31c with 18 atoms in the primitive cell, and didn't keep that symmetry.", "Through its 6 O, Mn shares corners with 6 Ga and 6 Ir. Through its 6 O, Ga shares edges with 3 Ir, and corners with 6 Mn. Through its 6 O, Ir shares edges with 3 Ga, and corners with 6 Mn.", "Against the structure on which the magnetic orders were first compared, the lowest one's relaxation strains the crystal by up to 5.6% and shifts atoms by up to 0.13 Å.", "Occupations of the d shells' natural orbitals, out of 1 for each spin, with U = 1.7 eV on Mn: Mn, majority 0.99 × 3, 0.92, 0.48 and minority 0.24, 0.14, 0.09, 0.06, 0.05.", "The electrons with a U may settle in several states, and this is the lowest that a search found in this cell. The orbitals with a U have less symmetry than the starting structure, and the atoms were free to follow.", "The crystal has moments on Ir, which has no U, and in our tests on such compounds so narrow a gap in r²SCAN+U was typically a seventh of HSE06's."]}, "run_times": {"relaxation_and_ground_state": ["The learned potential PET-OMat, first guess at the structure, which DFT may not use (18 atoms): 8 s on 4 vCPUs (Intel Xeon).", "r²SCAN+U single point, 2 runs (18 atoms, spin-polarised): 3.2 min (75 k-points) and 4.0 min (196 k-points, light settings) on 4 vCPUs (AMD EPYC).", "r²SCAN+U search for the lowest filling of the orbitals, 3 runs (spin-polarised, light settings): from 16 s to 36 s (both of those: 18 atoms, 18 k-points) on 4 vCPUs (AMD EPYC), summing to 76 s.", "r²SCAN+U single point, 13 runs (spin-polarised): from 14 s to 35 s (both of those: 18 atoms, 75 k-points) on 4 vCPUs (AMD EPYC), summing to 5.4 min.", "r²SCAN+U single point, 14 runs (spin-polarised): from 8 s (18 atoms, 196 k-points, light settings) to 77 s (72 atoms, 48 k-points, light settings) on 16 vCPUs (AMD EPYC), summing to 6.8 min.", "r²SCAN+U relaxation, 5 runs (spin-polarised): from 25 s (18 atoms, 320 k-points, 7 steps) to 1.8 min (36 atoms, 108 k-points, 14 steps) on 16 vCPUs (AMD EPYC), summing to 4.7 min.", "r²SCAN+U single point with band energies, 4 runs (36 atoms, spin-polarised): from 18 s (45 k-points, bands at 15 k-points) to 1.9 min (300 k-points, bands at 140 k-points) on 16 vCPUs (AMD EPYC), summing to 4.4 min.", "r²SCAN+U+SOC single point with band energies (36 atoms, 45 k-points, bands at 15 k-points): 82 s on 16 vCPUs (AMD EPYC).", "Together these used 5.5 vCPU-hours."]}}